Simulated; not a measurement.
{"formula": "Ca4Mg3FeSi8O24", "space_group": "P1", "property": "refractive index and optical absorption", "method": {"name": "r²SCAN+U by independent particles, moved to HSE06's gap, without excitons, local fields, phonons or spin–orbit coupling", "program": "dft", "known_error": "We have no test on magnets, and in our tests on 54 other crystals with direct gaps over 1.2 eV, it missed the refractive index measured below the gap by 3% on average."}, "notes": ["Those differ slightly, which adds to the error of any difference between the runs, and can by itself fail a check.", "In a magnet one shift for all transitions is crude, and those within an ion's own shell, which colour many such crystals, are missing.", "But for a few atoms, the crystal's cell is nearly 2 copies of a smaller one. The smaller cell's bands and phonon branches are folded into this one's zone, so a gap may be direct, or a state or mode lie at Γ, only by that folding.", "The onsets share the error of HSE06's gap. In our tests on 44 magnetic insulators of 3d metals, HSE06 missed the measured gap, mostly an edge of absorption, by 0.7 eV on average, and was usually too wide.", "Coordinates of k are in the reciprocal axes of the conventional cell.", "The remaining notes are on the crystal's structure and ground state.", "In our tests on oxides, the gap in r²SCAN with a U missed measured ones by 0.5 eV on average, and was about as often too wide as too narrow.", "r²SCAN+U can choose the wrong magnetic order, or give one to a crystal that really has none."], "caution": "The crystal's structure or ground state is in some doubt; see the notes after the results.", "values": {"refractive_index_at_long_wavelengths": 1.7, "electronic_permittivity": 2.87, "refractive_index_at_589_nm": 1.71, "refractive_index_at_589_nm_by_polarisation": {"at 38° from a": 1.7, "at 47° from b": 1.71, "at 48° from c": 1.73}, "birefringence_at_long_wavelengths": 0.031, "birefringence_at_589_nm": 0.032, "abbe_number": 64, "onset_of_direct_absorption_at_1_per_μm_eV": 6.37, "onset_above_band_gap_eV": 2.44, "onset_of_direct_absorption_at_10_per_μm_eV": 7.28, "direct_absorption_at_589_nm_per_μm": 0, "efficiency_of_an_ideal_solar_cell_0.5_μm_thick_by_direct_absorption_percent": 0.0}, "structure": {"cell": {"a": 5.262, "b": 6.609, "c": 13.271, "alpha": 90.67, "beta": 101.31, "gamma": 101.54}, "sites": [["Ca", "1a", 0, 0, 0], ["Ca", "1a", 0.1991, 0.3969, 0.7018], ["Ca", "1a", 0.4931, 0.9942, 0.5006], ["Ca", "1a", 0.7003, 0.3942, 0.1991], ["Mg", "1a", 0.3057, 0.6054, 0.3041], ["Mg", "1a", 0.3957, 0.7893, 0.8969], ["Mg", "1a", 0.8039, 0.6058, 0.8061], ["Fe", "1a", 0.8954, 0.7893, 0.3967], ["Si", "1a", 0.0589, 0.5053, 0.0408], ["Si", "1a", 0.1409, 0.8908, 0.6637], ["Si", "1a", 0.2375, 0.0771, 0.2523], ["Si", "1a", 0.4658, 0.3181, 0.9474], ["Si", "1a", 0.5558, 0.5023, 0.5421], ["Si", "1a", 0.6418, 0.8888, 0.1587], ["Si", "1a", 0.7332, 0.0778, 0.7551], ["Si", "1a", 0.9647, 0.3175, 0.4483], ["O", "1a", 0.0595, 0.6703, 0.9532], ["O", "1a", 0.0836, 0.585, 0.1565], ["O", "1a", 0.1179, 0.8053, 0.5492], ["O", "1a", 0.1407, 0.7263, 0.7515], ["O", "1a", 0.2405, 0.9024, 0.3348], ["O", "1a", 0.2668, 0.3268, 0.5185], ["O", "1a", 0.288, 0.3658, 0.0347], ["O", "1a", 0.3357, 0.0861, 0.9069], ["O", "1a", 0.3648, 0.3095, 0.293], ["O", "1a", 0.4153, 0.031, 0.1649], ["O", "1a", 0.4285, 0.0674, 0.6865], ["O", "1a", 0.4715, 0.4941, 0.8652], ["O", "1a", 0.5476, 0.6654, 0.4538], ["O", "1a", 0.5857, 0.5822, 0.658], ["O", "1a", 0.6164, 0.8106, 0.0429], ["O", "1a", 0.6354, 0.72, 0.2443], ["O", "1a", 0.7277, 0.9008, 0.8368], ["O", "1a", 0.7703, 0.3295, 0.0168], ["O", "1a", 0.7841, 0.3634, 0.5342], ["O", "1a", 0.8353, 0.0849, 0.4076], ["O", "1a", 0.8652, 0.3095, 0.7959], ["O", "1a", 0.9105, 0.0299, 0.6677], ["O", "1a", 0.9316, 0.0628, 0.184], ["O", "1a", 0.9707, 0.4906, 0.3643]], "relaxed_in": "r²SCAN+U (U = 2.5 eV on Fe)", "starting_structure": "a calculated one from the Materials Project"}, "ground_state": {"method": "r²SCAN+U", "program": "dft", "energy_above_hull_meV_per_atom": 0, "magnetic_order": "ferromagnetic", "kind_of_order_is_decided_in_this_method": false}, "notes_on_the_results": {"notes": ["Every transition is moved up by 0.49 eV, which makes the least direct gap 3.98 eV, as in HSE06. The band gap in HSE06 is 3.93 eV, and without phonons nothing is absorbed between the two.", "The transition across r²SCAN+U's least direct gap, at the zone-boundary point k = (0.5, 0, 0), is forbidden or nearly so: its Kane energy 2|p|²/m is under 0.01 eV. No transition at that point up to 3.0 eV higher has a mean Kane energy of 1 eV.", "Direct absorption that is under 1 per μm, but can still matter in a thick piece, begins at the least direct gap of 3.98 eV.", "Some polarisation reaches 1 per μm at 6.01 eV, and at 6.54 eV all of them do, a spread of 0.53 eV. The first polarisation lies at 37° from a and the last at 33° from c, 62° apart. In between, the strongest absorption falls back to 1.6 per μm, at 6.31 eV.", "Up to 11 eV, the mean ε₂, smoothed, has a peak of 3.6 at 10.2 eV.", "The remaining notes are on the crystal's structure and ground state.", "The magnetic order is undecided, since the lowest states are too close to rank with confidence."]}, "run_times": {"this_property": ["HSE06 single point with band energies (40 atoms, 16 k-points, bands at 5 k-points, spin-polarised): 3.4 min on 16 vCPUs (AMD EPYC).", "PBEsol+U single point, 2 runs (40 atoms, 6 k-points, spin-polarised): 24 to 36 s each on 4 vCPUs (AMD EPYC).", "PBEsol+U search for the lowest filling of the orbitals (40 atoms, 6 k-points, spin-polarised, light settings): 92 s on 4 vCPUs (AMD EPYC).", "HSE06 single point with band energies (40 atoms, 16 k-points, bands at 5 k-points, spin-polarised): 18 min on 16 vCPUs (AMD EPYC).", "r²SCAN+U single point with independent-particle optics, 2 runs (40 atoms, 96 k-points, spin-polarised): 6.3 min (1 k-point for the optics, 83 empty bands) and 46 min (128 empty bands) on 16 vCPUs (AMD EPYC).", "Together these used 20 vCPU-hours."]}}